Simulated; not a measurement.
{"formula": "Ti3Mn", "space_group": "Immm", "property": "orbital make-up of the electronic states", "method": {"name": "r²SCAN, with Löwdin's projections of the states", "program": "our DFT code", "known_error": "In our tests on 61 crystals, our DFT code and VASP agreed within 0.05 eV on a centre and 1 point on a share nine times in ten, but another choice of orbitals often changes a share by 10 to 60% of itself, and typically moves a centre by 0.1 eV, or by 0.3 for an early metal's d and 0.7 for a metal's p."}, "notes": ["Our DFT code projects the states on free atoms' orbitals, made orthogonal by Löwdin's method, and our own script averages over energy, so counts and shares are approximate.", "A shell's centre is the mean energy of the middle 80% of its filled states, over all its element's atoms, and its marks are the means around their 10% and 90% points. Its count includes its share of the bonds, so a formally empty shell has one too.", "Energies are from the Fermi level, and states are counted down to −12 eV, or −17 for Ti 3d. A shell may have gaps between its marks, so its centre is a mean and needn't be a level. Weight in a distant band can pull a mark far out, and the centre too.", "Densities of states are of both spins, and are converged to about 5%, except beside narrow peaks and in dips. Those at the Fermi level are averaged over about 0.1 eV, so beside a steep edge they take in its tail.", "The rest of the states lies in shells that aren't named, such as most elements' outer s, or in no orbital, as between the atoms. Most metals' empty p shells aren't projected on, so their neighbours' counts and shares take in part of that weight."], "structure": {"cell": {"a": 3.047, "b": 4.441, "c": 8.956}, "sites": [["Ti", "2a", 0, 0, 0], ["Ti", "4j", 0.5, 0, 0.2868], ["Mn", "2c", 0.5, 0.5, 0]], "relaxed_in": "r²SCAN", "starting_structure": "a calculated one from the Alexandria database"}, "values": {"filled_shells": {"Ti 3d": {"electrons_per_atom": 2.9, "centre_eV": -1.55, "lower_mark_eV": -2.9, "upper_mark_eV": -0.4}, "Mn 3d": {"electrons_per_atom": 6.1, "centre_eV": -1.47, "lower_mark_eV": -2.7, "upper_mark_eV": -0.7}}, "states_at_the_fermi_level_per_eV_per_atom": 0.66, "mean_states_per_eV_per_atom_in_ranges_from_the_fermi_level": {"−1.5 to 0 eV": 1.57, "−0.3 to 0 eV": 0.66, "0 to 0.3 eV": 0.88, "0 to 1.5 eV": 1.03}, "shares_at_the_fermi_level_percent": {"Ti 3d": 73, "Mn 3d": 11, "the rest": 16}, "states_at_the_fermi_level_per_eV_per_atom_of_its_element": {"Ti 3d": 0.64, "Mn 3d": 0.3}}, "ground_state": {"method": "r²SCAN", "program": "our DFT code", "energy_above_hull_meV_per_atom": 2, "magnetic_order": "none"}, "notes_on_the_results": {"notes": ["Within 1.5 eV of the Fermi level the density of states, per eV and atom and averaged over about 0.1 eV, is highest (2.65) at −1.25 eV. It stays above half of that from −1.53 to −0.58 eV, which reaches beyond those 1.5 eV. Within 1.5 eV of the Fermi level it is lowest (0.63) at −0.10 eV."]}, "run_times": {"this_property": ["Our DFT code, r²SCAN single point with density of states (4 atoms, 12×12×12 k-mesh, 23×23×23 k-mesh for the density of states): 21 s on 16 vCPUs (AMD EPYC)."]}}